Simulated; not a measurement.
{"reaction": "SnMe3(tBu) → SnHMe3 + Me2C=CH2", "what": "β-Hydride elimination from tBu in (tert-butyl)trimethyltin, in the gas", "ligands": {"Me": "methyl", "tBu": "tert-butyl"}, "about": "Each species is calculated as one uncharged molecule in vacuum, in its lowest form found, whatever its form in a real solid, liquid or vapour. Molecules are chosen to fill series, and some have never been made.", "series": ["β-Hydride elimination from tBu in MMe3(tBu), in the gas", "β-Hydride elimination from X in SnMe3X, in the gas", "β-Hydride elimination from tBu in Sn(tBu)Z3, in the gas"], "method": {"program": "The DFT code, in Gaussian basis sets, with all electrons and scalar relativity (X2C).", "structures": "Shapes, conformers and spins were searched with the learned potential OrbMol-v2. The lowest few of each spin were then relaxed in PBE0-D3(BJ), which also gave the harmonic vibrations. That used x2c-TZVPPall on C and H, and the energies' basis on other atoms.", "energies": "Single points on those structures, each with a search for lower electronic states, in x2c-TZVPPall (quadruple zeta from K on) with added diffuse functions, and with no counterpoise correction. Open shells are unrestricted, and so is a singlet where that lowers it. Each species has the spin that is lowest in ωB97M-V, which is the main method. ωB97M(2) is a double hybrid.", "CCSD(T)": "On restricted Hartree–Fock orbitals, in x2c-TZVPPall, plus MP2's change on going to x2c-QZVPPall with added diffuse functions. Hf to Hg instead have cc-pwCVTZ-PP and cc-pwCVQZ-PP, with core potentials. The valence is correlated, with any shells just under it, and the rest is frozen. It isn't extrapolated to a complete basis.", "thermal_terms": "An ideal gas at 1 bar, of rigid rotors with PBE0-D3(BJ)'s unscaled harmonic vibrations. The entropy of modes under about 100 cm⁻¹ is damped by Grimme's formula. Only one conformer counts, so entropies and free energies of floppy molecules are rough. All the methods share these terms, and the spin–orbit shift.", "charges_and_bond_orders": "Intrinsic charges and spin populations come from the DFT code's own form of intrinsic atomic orbitals, and bond orders are Wiberg–Mayer indices in similar orbitals.", "spin_orbit_coupling": "Its shift is that of self-consistent two-component PBE0, in a triple-zeta basis with spin–orbit core potentials on heavy atoms. A light degenerate radical has its first-order lowering instead, and a free F, Cl or Br atom has its hydride's shift plus that lowering (an atom's from the DFT code's built-in PBE atom)."}, "check_against_measurements": "This kind of step is unchecked, as the check had no such case. On 16 measured enthalpies of reductive elimination (of H2, CH4, SiH4 or a halogen, mostly from groups 13 and 14), ωB97M-V is off by a mean of 11 kJ/mol (3.7%), and passes the marks that were set beforehand.", "check_of_the_search": "Of 139 random reactions that were searched again, with 2.5 times the effort and other random starts, 0 of 263 species and 2 of 32 saddles came out over 4 kJ/mol lower. The largest fall in a barrier was 41 kJ/mol (13%). The reaction enthalpies moved by a mean of 0.1 kJ/mol (0.04%). That leaves out 1 whose repeat hadn't ended.", "products_less_reactants": {"enthalpy_at_298_K_kJ_per_mol": {"ωB97M-V": 84.8, "PBE0-D3(BJ)": 91.8, "r²SCAN-D4": 83.1, "ωB97M(2)": 88.1, "CCSD(T)": 88.4}, "agreement": "The 5 values agree on its sign. They span 9 kJ/mol, or 10% of ωB97M-V's.", "its_parts_kJ_per_mol": {"ωB97M-V electronic energy": 100.0, "spin–orbit shift": 0.0, "PBE0-D3(BJ) zero-point energy": -15.3, "heating to 298 K": 0.0}, "PBE0-D3(BJ)_entropy_at_298_K_J_per_mol_K": 173, "ωB97M-V_Gibbs_energy_at_1_bar_kJ_per_mol": {"298 K": 33, "500 K": -3, "700 K": -40}, "D3(BJ)_dispersion's_part_of_PBE0's_value_kJ_per_mol": 20.4}, "barrier": {"path": "One step, in the reactant's spin, in which a hydrogen moves from the ligand's β carbon to the centre, through a four-membered ring. No other mechanism was searched, and one may be faster.", "search": "It's the lowest found in 16 tries with the learned potential OrbMol-v2, refined in PBE0-D3(BJ). It was followed downhill to both sides in PBE0-D3(BJ) too.", "check_against_measurements": "This reaction counts as unchecked, as the check had too few cases like it. A check on 9 measured activation energies (of β-hydride elimination from alkyls of B, Al and Ga, and of the decay of SiH4, Si2H6 and GeH4) missed its marks, as only 5 gave a saddle in PBE0. With ωB97M-V added for such saddles, 9 of the same cases give one, and ωB97M-V is off by a mean of 10 kJ/mol (6.3%), and most on Si2H6, whose saddle lies under its products. Its changes between like molecules are 83% off, and too few are clear for a verdict.", "from_the_separate_reactants_to_the_saddle_without_tunnelling": {"enthalpy_at_298_K_kJ_per_mol": {"ωB97M-V": 333.1, "PBE0-D3(BJ)": 321.3, "r²SCAN-D4": 307.2, "ωB97M(2)": 338.6, "CCSD(T)": 334.9}, "agreement": "The 5 values agree on its sign. They span 31 kJ/mol, or 9% of ωB97M-V's.", "its_parts_kJ_per_mol": {"ωB97M-V electronic energy": 351.6, "spin–orbit shift": 0.2, "PBE0-D3(BJ) zero-point energy": -18.5, "heating to 298 K": -0.2}, "PBE0-D3(BJ)_entropy_at_298_K_J_per_mol_K": 7, "ωB97M-V_Gibbs_energy_at_1_bar_kJ_per_mol": {"298 K": 331, "500 K": 329, "700 K": 327}, "D3(BJ)_dispersion's_part_of_PBE0's_value_kJ_per_mol": -1.4}, "saddle_in_PBE0-D3(BJ)": {"imaginary_wavenumber_cm⁻¹": 867, "breaking": [{"bond": "C–H", "length_Å": 1.788, "order": 0.25}, {"bond": "Sn–C", "length_Å": 2.49, "order": 0.29}], "forming": [{"bond": "Sn–H", "length_Å": 1.967, "order": 0.36}], "moving_hydrogen's_intrinsic_charge_e": -0.26, "centre's_intrinsic_charge_e": 1.22, "atoms_Å": "Sn 0.000 0.000 0.000; C 1.391 -1.540 -0.578; H 1.436 -1.613 -1.663; H 2.379 -1.330 -0.168; H 1.033 -2.491 -0.181; C -0.642 1.766 -1.054; H -0.539 1.616 -2.127; H -0.061 2.630 -0.731; H -1.695 1.936 -0.827; C 1.118 0.926 1.668; H 0.548 1.698 2.183; H 1.985 1.399 1.196; H 1.480 0.196 2.391; C -2.194 -1.290 0.414; C -1.704 -0.810 1.625; C -0.975 -1.733 2.563; C -2.304 0.422 2.246; H -2.069 -2.332 0.149; H -1.309 -0.965 -1.106; H -3.020 -0.792 -0.077; H -1.658 -2.109 3.335; H -0.557 -2.598 2.044; H -0.158 -1.230 3.085; H -1.556 1.037 2.750; H -2.809 1.048 1.508; H -3.046 0.144 3.005"}}, "rates": {"method": "Transition-state theory for this one path, with no tunnelling or recrossing. It's capped where the step or its reverse would outrun the collisions of hard spheres 5 Å across. It's the forward rate alone, in the high-pressure limit, so a small molecule at a reactor's pressure can be far slower, and a surface far faster. The rates aren't checked against measurements, and an error of 10 kJ/mol changes one 8-fold at 300 °C. The methods share their entropies, whose error can be tenfold too, and isn't in the spread.", "200 °C": {"log10_of_the_rate_per_s": {"ωB97M-V": -23.4, "PBE0-D3(BJ)": -22.1, "r²SCAN-D4": -20.5, "ωB97M(2)": -24.0, "CCSD(T)": -23.6}, "spread_across_methods_in_powers_of_ten": 3.5, "in_ωB97M-V": {"set_by": "the saddle", "ΔH_kJ_per_mol": 333, "log10_of_the_prefactor_of_exp(−ΔH/RT)_per_s": 13.4}}, "300 °C": {"log10_of_the_rate_per_s": {"ωB97M-V": -16.9, "PBE0-D3(BJ)": -15.8, "r²SCAN-D4": -14.5, "ωB97M(2)": -17.4, "CCSD(T)": -17.0}, "spread_across_methods_in_powers_of_ten": 2.9, "in_ωB97M-V": {"set_by": "the saddle", "ΔH_kJ_per_mol": 333, "log10_of_the_prefactor_of_exp(−ΔH/RT)_per_s": 13.5}}, "400 °C": {"log10_of_the_rate_per_s": {"ωB97M-V": -12.3, "PBE0-D3(BJ)": -11.4, "r²SCAN-D4": -10.3, "ωB97M(2)": -12.7, "CCSD(T)": -12.4}, "spread_across_methods_in_powers_of_ten": 2.4, "in_ωB97M-V": {"set_by": "the saddle", "ΔH_kJ_per_mol": 334, "log10_of_the_prefactor_of_exp(−ΔH/RT)_per_s": 13.6}}}, "species": [{"species": "SnMe3(tBu)", "name": "(tert-butyl)trimethyltin", "formula": "C7H18Sn", "spin": "singlet", "starts_relaxed": {"by the learned potential": 24, "by DFT, until clearly higher": 2}, "in_PBE0-D3(BJ)": {"bonds_to_the_centre": [{"ligand": "Me", "count": 3, "distances_Å": {"Sn–C": 2.152}, "bond_order": 0.88, "relaxed_force_constant_N_per_m": 208, "ligand's_intrinsic_charge_e": -0.29}, {"ligand": "tBu", "count": 1, "distances_Å": {"Sn–C": 2.182}, "bond_order": 0.8, "relaxed_force_constant_N_per_m": 190, "ligand's_intrinsic_charge_e": -0.26}], "angles_degrees": {"C–Sn–C": [109, 110]}, "centre's_charge_e": {"intrinsic": 1.14, "Bader": 1.58}, "dipole_moment_D": 0.05, "highest_filled_level_eV": -6.7, "orbital_gap_eV": 6.34, "zero_point_energy_kJ_per_mol": 599.3, "entropy_at_298_K_J_per_mol_K": 487, "strongest_harmonic_infrared_bands_[cm⁻¹,km/mol]": [[773, 177], [3002, 185], [3074, 84], [3105, 72], [3151, 51]], "atoms_Å": "Sn 0.000 0.000 0.000; C 0.727 -1.340 -1.518; H -0.021 -1.467 -2.301; H 1.637 -0.943 -1.968; H 0.951 -2.317 -1.089; C -0.592 1.861 -0.902; H 0.235 2.280 -1.476; H -0.882 2.579 -0.135; H -1.437 1.706 -1.573; C 1.552 0.360 1.445; H 1.175 0.971 2.266; H 2.387 0.883 0.979; H 1.917 -0.584 1.851; C -1.260 -2.110 1.793; C -1.722 -0.900 0.992; C -2.353 0.126 1.923; C -2.732 -1.333 -0.062; H -0.537 -1.836 2.566; H -0.799 -2.870 1.157; H -2.113 -2.582 2.297; H -3.222 -0.307 2.436; H -1.656 0.462 2.695; H -2.703 1.009 1.381; H -3.087 -0.489 -0.660; H -2.315 -2.076 -0.746; H -3.611 -1.785 0.415"}}, {"species": "SnHMe3", "name": "hydridotrimethyltin", "formula": "C3H10Sn", "spin": "singlet", "starts_relaxed": {"by the learned potential": 16, "by DFT, until clearly higher": 1}, "in_PBE0-D3(BJ)": {"bonds_to_the_centre": [{"ligand": "H", "count": 1, "distances_Å": {"Sn–H": 1.722}, "bond_order": 0.92, "relaxed_force_constant_N_per_m": 208, "ligand's_intrinsic_charge_e": -0.17}, {"ligand": "Me", "count": 3, "distances_Å": {"Sn–C": 2.146}, "bond_order": 0.89, "relaxed_force_constant_N_per_m": 214, "ligand's_intrinsic_charge_e": -0.29}], "angles_degrees": {"C–Sn–C": [110], "C–Sn–H": [109]}, "centre's_charge_e": {"intrinsic": 1.03, "Bader": 1.55}, "dipole_moment_D": 0.58, "highest_filled_level_eV": -7.83, "orbital_gap_eV": 7.56, "zero_point_energy_kJ_per_mol": 300.8, "entropy_at_298_K_J_per_mol_K": 370, "strongest_harmonic_infrared_bands_[cm⁻¹,km/mol]": [[513, 147], [765, 155], [787, 101], [1889, 217], [3155, 43]], "atoms_Å": "Sn 0.000 0.000 0.000; H -1.042 -1.278 0.495; C 1.783 -0.826 -0.864; H 2.446 -0.023 -1.187; H 1.535 -1.443 -1.728; H 2.308 -1.441 -0.134; C -1.004 1.217 -1.455; H -1.919 1.633 -1.033; H -0.357 2.038 -1.764; H -1.262 0.625 -2.333; C 0.515 1.197 1.705; H -0.380 1.625 2.156; H 1.028 0.592 2.452; H 1.176 2.009 1.400"}}, {"species": "Me2C=CH2", "name": "isobutene", "formula": "C4H8", "smiles": "C=C(C)C", "spin": "singlet"}], "run_times": ["search over shapes, conformers and spins, with the learned potential OrbMol-v2, 3 runs (12 to 26 atoms): 18 to 156 s each on 4 vCPUs (AMD EPYC, Intel Xeon).", "PBE0-D3(BJ) relaxations and vibrations, in the DFT code (26 atoms): 401 s on 8 vCPUs (AMD EPYC).", "single points in four functionals, with PBE0's charges and bond orders, in the DFT code, 2 runs (26 atoms): 223 to 244 s each on 8 vCPUs (AMD EPYC).", "PBE0-D3(BJ) relaxations and vibrations, in the DFT code, 2 runs (12 to 14 atoms): 16 to 156 s each on 4 vCPUs (AMD EPYC).", "single points in four functionals, with PBE0's charges and bond orders, in the DFT code, 2 runs (12 to 14 atoms): 53 to 93 s each on 4 vCPUs (AMD EPYC).", "PBE0 single points without and with spin–orbit coupling, in the DFT code, 2 runs (26 atoms): 21 to 22 s each on 8 vCPUs (AMD EPYC).", "CCSD(T) in a triple-zeta basis, and MP2 in a quadruple-zeta one, in the DFT code, 2 runs (26 atoms): 22 to 35 s each on one H200.", "PBE0 single points without and with spin–orbit coupling, in the DFT code, 2 runs (12 to 14 atoms): 4 to 12 s each on 4 vCPUs (AMD EPYC).", "CCSD(T) in a triple-zeta basis, and MP2 in a quadruple-zeta one, in the DFT code (14 atoms): 51 s on 16 vCPUs (AMD EPYC).", "CCSD(T) in a triple-zeta basis, and MP2 in a quadruple-zeta one, in the DFT code (12 atoms): 16 s on 8 vCPUs (AMD EPYC).", "search for the saddle point, with the learned potential OrbMol-v2 (26 atoms): 480 s on 4 vCPUs (AMD EPYC).", "PBE0-D3(BJ) saddle search and vibrations, in the DFT code (26 atoms): 767 s on 8 vCPUs (AMD EPYC)."]}